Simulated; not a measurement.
{"formula": "Sr6MgAu2", "space_group": "Immm", "property": "Mössbauer parameters", "of": {"nucleus": "197Au"}, "method": {"name": "r²SCAN", "program": "dft", "known_error": "Those of linear gold(I) were 11 to 38% too small, and those of square-planar gold(III) up to 1.9 mm/s off, most of all where the measured one is near zero. These runs use the DFT code's usual PAW data, as the ground state did."}, "notes": ["The hyperfine field rests on the calculated magnetic order, leaves out its orbital and dipolar parts, which can be as large, and isn't given as a value. It has hardly been tested at this nucleus, and may be several times off.", "Spin–orbit coupling is left out, which can move the gradients at and beside Au. In our tests it moved some heavy elements' by next to nothing, and Bi's in Bi₂Se₃ by over half.", "The gradients are those of the magnetic state, whose order, uneven filling of the orbitals or slight distortion can give a site a gradient or an asymmetry that the structure's symmetry forbids.", "A range runs over a site's atoms, which the magnetic state makes differ.", "The line was fitted to shifts from −1.47 to +2.45 mm/s, so one outside that range may be further off.", "The remaining notes are on the crystal's structure and ground state.", "r²SCAN can give a metal moments that are too large, or that the real one lacks, and can choose the wrong order."], "caution": "Some of these results are doubtful; see the notes after them.", "values": {"sites": {"Au1": {"isomer_shift_mm_per_s": null, "quadrupole_splitting_mm_per_s": 1.26, "Vzz_1e21_V_per_m2": {"from": 10.9, "to": 11.3}, "asymmetry": {"from": 0.57, "to": 0.75}, "Vzz_axis": "along c", "contact_hyperfine_field_T": null}, "Au2": {"isomer_shift_mm_per_s": null, "quadrupole_splitting_mm_per_s": {"from": 0.95, "to": 1.02}, "Vzz_1e21_V_per_m2": {"from": 8.22, "to": 9.25}, "asymmetry": {"from": 0.48, "to": 0.74}, "Vzz_axis": "along a", "contact_hyperfine_field_T": null}}}, "structure": {"cell": {"a": 10.533, "b": 10.908, "c": 12.053}, "sites": [["Sr", "8l", 0, 0.1938, 0.2428], ["Sr", "8m", 0.3182, 0, 0.3407], ["Sr", "8n", 0.2936, 0.1765, 0], ["Mg", "2a", 0, 0, 0], ["Mg", "2c", 0.5, 0.5, 0], ["Au", "4g", 0, 0.3019, 0], ["Au", "4j", 0.5, 0, 0.1315]], "relaxed_in": "r²SCAN", "starting_structure": "a calculated one from the Alexandria database"}, "ground_state": {"method": "r²SCAN", "program": "dft", "energy_above_hull_meV_per_atom": 25, "magnetic_order": "antiferromagnetic"}, "notes_on_the_results": {"notes": ["The parameters are for atoms at rest. Velocities are for the γ ray of 77.3 keV. The splitting has the sign of eQVzz, for the ground level's tabulated quadrupole moment Q of +547 mb (Stone, IAEA, INDC(NDS)-0833, 2021). A site's number counts its element's sites in the structure's order.", "At Au1 the isomer shift comes out as +6.66 mm/s.", "At Au1, a coarser mesh of k-points changes the quadrupole splitting by 0.06 mm/s.", "At Au1 the calculation gives a contact hyperfine field of size 15.3 to 21.8 T.", "At Au2 the isomer shift comes out as +6.72 mm/s.", "At Au2 the calculation gives a contact hyperfine field of size 1.1 to 31.1 T.", "The isomer shift is against a source in Pt, from the density at the nucleus by a straight line that is fitted to the measured shifts of 12 sites. It misses those by nearly a fifth of their range, so the shift isn't given as a value.", "The remaining notes are on the crystal's structure and ground state.", "In its magnetic order, a distortion strains the crystal by up to 0.2% and shifts atoms by up to 0.01 Å, which is averaged out in the structure that is given."]}, "run_times": {"this_property": ["r²SCAN single point with electric field gradients (72 atoms, 48 k-points, spin-polarised): 36 min on 60 vCPUs (Intel Xeon).", "r²SCAN single point with electric field gradients on a coarser k-mesh as a check (72 atoms, 24 k-points, spin-polarised): 12 min on 16 vCPUs (Intel Xeon).", "Together these used 40 vCPU-hours."]}}